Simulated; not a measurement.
{"formula": "VRhIrGa", "space_group": "I-4m2", "property": "magnetocrystalline anisotropy and orbital moments", "method": {"name": "r²SCAN with spin–orbit coupling, in the projected form, by second variation, summed by tetrahedra", "program": "dft", "known_error": "On 20 ferromagnetic metals in our tests, given their measured structures and orders, it had the measured easy direction for 16 and the anisotropy constant within a factor of two for 10, but another order can reverse its sign. r²SCAN has no unique form for spins that can tilt. On 60 random magnets with small cells, in the DFT code but with smearing, older PAW data and coarser k-meshes, the spin–orbit part in its multicollinear form, which we trust less, differed from the projected form's by a median of 21%, and had the other sign for 6. In the projected form, second variation came within 10% of self-consistent runs for 56 of the 58 of those that had both."}, "notes": ["With so heavy an element, second variation can be a third off a self-consistent result.", "The anisotropy is for 0 K, and includes the dipolar energy. We haven't tested the orbital moments against measurements.", "The remaining notes are on the crystal's structure and ground state.", "r²SCAN can give a metal moments that are too large, or that the real one lacks, and can choose the wrong order."], "values": {"anisotropy_constant_MJ_per_m3": 0.21, "anisotropy_energy_meV_per_magnetic_atom": 0.14, "easy_axis": "[1 −1 0]", "hard_axis": "[110]", "direction_is_clear_of_the_k_point_error": true, "spin_magnetisation_T": 0.1, "orbital_moments_μB": {"spins along [1 −1 0]": {"V": 0.002, "Rh": -0.003, "Ir": 0.014}, "spins along c": {"V": 0.027, "Rh": 0.0, "Ir": 0.009}}}, "structure": {"cell": {"a": 3.961, "c": 6.984}, "sites": [["V", "2a", 0, 0, 0], ["Rh", "2c", 0, 0.5, 0.25], ["Ir", "2d", 0, 0.5, 0.75], ["Ga", "2b", 0, 0, 0.5]], "relaxed_in": "r²SCAN", "starting_structure": "a calculated one from the Alexandria database"}, "ground_state": {"method": "r²SCAN", "program": "dft", "energy_above_hull_meV_per_atom": 68, "magnetic_order": "ferromagnetic"}, "notes_on_the_results": {"notes": ["Spin–orbit coupling is added to the collinear state by second variation. In r²SCAN the spin moments within atomic spheres are V 0.87 and 0.04 μB.", "The easiest direction is [1 −1 0]. Spins along c cost 0.141 meV per magnetic atom more, and along [110], the hardest, 0.380. The barrier between the first two is K = 0.207 MJ/m³, to within about 0.064 from the k-points and how they are summed. The order has less symmetry than the crystal, and these directions are for one of its domains.", "In meV per magnetic atom, the energy along c less that along [1 −1 0] is made of +0.108 from spin–orbit coupling in second variation with smearing, +0.033 from removing the smearing and +0.000 from the dipolar fields between the atoms (without a sample's shape). Half the change in each element's spin–orbit energy is V +0.008, Rh +0.068, Ir +0.047, Ga −0.003. That splits what two elements cause together equally between them, and would add up to the first part if second order were exact.", "Orbital moments are means over a site's atoms, projected on orthogonalised (Löwdin) atomic orbitals, in second variation, and positive where parallel to the atom's spin.", "The anisotropy field 2|K|/M would be 5.1 T and the hardness 4.97, but no field, magnetic hardness or energy product is given as a value where μ₀M is under 0.2 T.", "The dipolar part is summed over the spin density of the run without spin–orbit coupling. It leaves out each atom's field on itself, taking an atom to be all the points that lie nearest to it.", "In its projected form, r²SCAN sees the spin density only along the direction that is being tested, so a tilt of the spins away from that direction has no exchange field.", "The finest k-mesh has 13,500 points. The directions' energies are summed on it by tetrahedra, which have no smearing but converge more slowly with the k-mesh. The density, the spin and orbital moments and the elements' shares have a Gaussian smearing of 0.1 eV. The PAW data and the cutoff, of 627 eV, are the defaults of the DFT code."]}, "run_times": {"this_property": ["r²SCAN single point (8 atoms, 500 k-points, spin-polarised): 38 s on 8 vCPUs (Intel Xeon).", "NumPy and SciPy, dipolar sum over the spin density: 3 s on 8 vCPUs (Intel Xeon).", "r²SCAN single point with force-theorem magnetic anisotropy, continued from the converged state, 2 runs (8 atoms, 500 k-points, spin-polarised): 10 min (4,000-point k-mesh for the non-self-consistent bands) and 19 min (13,500-point k-mesh for the non-self-consistent bands) on 8 vCPUs (Intel Xeon).", "Together these used 4.0 vCPU-hours."]}}